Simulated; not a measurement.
{"formula": "K3Ce2HfS6", "space_group": "C2/m", "property": "band gap", "method": {"name": "HSE06, without phonons or spin–orbit coupling", "program": "dft", "known_error": "In our tests HSE06 left no gap in two magnets that are measured to have one of about 1 eV or more."}, "notes": ["The calculation keeps the crystal's symmetry, so it could miss a gap that needs orbitals or charges to order, or atoms to pair.", "The remaining notes are on the crystal's structure and ground state.", "r²SCAN leaves the 4f electron of trivalent Ce at the Fermi level, which can make an insulator a metal. A partly filled 4f shell has several states in r²SCAN, and a calculation can end in one that is up to 0.1 eV per atom above the lowest.", "r²SCAN+rVV10 can give a metal moments that are too large, or that the real one lacks, and can choose the wrong order."], "caution": "The crystal's structure or ground state is in some doubt; see the notes after the results.", "values": {"band_gap_eV": 0.0}, "structure": {"cell": {"a": 7.005, "b": 12.132, "c": 7.643, "beta": 107.91}, "sites": [["K", "2a", 0, 0, 0], ["K", "4g", 0, 0.3284, 0], ["Ce", "4h", 0, 0.1662, 0.5], ["Hf", "2d", 0, 0.5, 0.5], ["S", "4i", 0.2642, 0, 0.7069], ["S", "8j", 0.2217, 0.3471, 0.7061]], "relaxed_in": "r²SCAN+rVV10", "starting_structure": "a calculated one from the Alexandria database"}, "ground_state": {"method": "r²SCAN+rVV10", "program": "dft", "energy_above_hull_meV_per_atom": 45, "band_gap_eV": 0.0, "band_gap_with_spin_orbit_eV": 0.0, "magnetic_order": "antiferromagnetic", "kind_of_order_is_decided_in_this_method": false}, "notes_on_the_results": {"notes": ["The remaining notes are on the crystal's structure and ground state.", "The magnetic order is undecided, since the states that were compared may fill their orbitals differently.", "The ground state's Fermi level lies about 0.4 eV above a gap of about 0.3 eV, with 2 electrons between them for every 24 atoms."]}, "run_times": {"this_property": ["HSE06 single point with band energies, 2 runs (24 atoms, 18 k-points, bands at 10 k-points, spin-polarised): 28 to 87 min each on 32 vCPUs (Intel Xeon).", "PBEsol+U single point, with its SCF unconverged (24 atoms, 4 k-points, spin-polarised): 2.1 min on 4 vCPUs (Intel Xeon).", "PBEsol+U single point, 2 runs (24 atoms, 4 k-points, spin-polarised): 27 s to 13 min each on 4 vCPUs (Intel Xeon).", "PBEsol+U search for the lowest filling of the orbitals (24 atoms, 4 k-points, spin-polarised, light settings): 3.2 min on 4 vCPUs (Intel Xeon).", "Together these used 62 vCPU-hours."]}}